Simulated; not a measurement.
{"film": "amorphous In–Ga–Zn oxide (In:Ga:Zn = 1:3:2)", "defect": "one F in place of an O", "series": "F atoms in place of O in amorphous In–Ga–Zn oxide (In:Ga:Zn = 1:3:2), from site to site", "method": "Plane-wave PAW DFT in our DFT code, at the one k-point (¼, ¼, ¼) and at the film's own fixed lattice. r²SCAN found the structures, with the middle of a smooth cutoff at 330 eV in the searches and then at 540 eV. HSE06, DD-PBE0 and HISS are single points at those structures, at 510 eV. DD-PBE0 has 1/ε∞ = 0.294 of exact exchange, by the film's calculated ε∞, and HISS is a double range-separated hybrid. An even number of electrons was relaxed without spin, and then tested for a lower magnetic state in r²SCAN, but not in the hybrids. \"HSE06, relaxed\" is no single point, but has each structure converged again in HSE06. At each charge DFT relaxed starting structures about the site. Where a first round of those gave a form of the wanted sort, with an even number of electrons, a learned potential proposed more. The lowest form of that sort was taken, which needn't be the lowest in the cell. Where hops were searched, it then settled, step by step, into any lower minimum that it reaches with its charge kept, either over less than 0.2 eV or, if that minimum is no hop away, by a way no higher than its lowest hop. The film wasn't annealed about it. At +1 it's the ion F⁻ at the chosen O's site, or within 2.5 Å of it. At −1, r²SCAN searched for a form that traps two further electrons on metals, of which one lies within 4.2 Å of that site or of the ion. Where there is none, or the level (+1/−1) lies over the conduction edge, it's a shallow donor as far as this search shows, and any such trap is at most metastable. Its starts had the ion at or beside its site, so that form and level are for an ion that has had no time to diffuse away. Parting into a neutral vacancy and a distant ion is often lower, and is estimated apart, where both were calculated. That adds the vacancy's formation energy to that of the added ion that is its cell's lowest in r²SCAN, with no interaction or barrier. Charge 0 wasn't searched, since all three traps of one electron that we tested gave it to the band in a larger cell. A formation energy has the Fermi level at the same method's conduction edge, counts F from ½F₂ and O from ½O₂ at rest, and has Kumagai and Oba's correction for a charge's images. A level (q/q′) is the Fermi level at which those charges' lowest forms tie. Unless they say otherwise, levels are counted from the same method's conduction edge in the perfect cell, with its atoms at rest, so a positive one is in the band. The valence edge is that cell's highest filled level, and a level under it means that the holes would rather be in the band. Two charges' forms may lie at different places, and what is calculated from both then includes the energy of that move. The edges are from a 2×2×2 mesh through Γ. Electrons that spread over more than a quarter of the atoms are the band's, and give no value. Atoms' charges and spins, lengths and harmonic wavenumbers are r²SCAN's, the last with all but the defect's own atoms held. A free energy adds the ideal gases, those atoms' modes and an O₂'s spin states, less the chosen O's three modes for each O of the film that those atoms include or replace, and no other change in the film's vibrations or edges. To see whether the glass itself had relaxed, each of r²SCAN's forms was undone and relaxed, which can miss a gain. A form one hop away wasn't, and may include one. It's the end of a hop that was recorded, and others may end lower. In, Ga and Zn count as bonded to O, F or N within 2.65, 2.35 and 2.5 Å, and to Cl within 0.35 more. Two anions are bonded within 2.1 Å, or 2.3 with Cl. A metal's count of O leaves out an added O₂. Its bond to O is broken or made if it passes that length by 0.15 Å on both sides. Coordinates are in Å from the middle of the defect's anions, or from the O that has most of a lone hole, as are a form's distances to the chosen site and to other forms. The film's change leaves out any atom that is added or taken out, with its bonds.", "film's_making": "The film is modelled by 8 cubic, periodic and stoichiometric cells of 168 atoms, with no surface and no hydrogen of their own. A learned potential cooled each from a melt, at 10 K/ps from 1,900 to 700 K, at no pressure. r²SCAN relaxed the cells to zero pressure, though a cube keeps a shear stress of about 1 GPa, and aged them: it put a vacancy (neutral, and +2) or a proton at each O, or a hydride beside each metal atom, relaxed, undid that and relaxed again, and kept any form that was over 0.04 eV lower with no O–O or metal–metal bond. A wider search can still find lower ones. A sputtered or ALD film isn't made so, and its structure may differ.", "known_errors": "At 30 sites of ten such defects in three compositions, r²SCAN's search was repeated with up to twice the starts and other random shakes. Of their 55 forms, 51 kept their energy within 0.05 eV. The other four differed by 0.3 to 0.5 eV (20 to 35% of r²SCAN's mean gap), two each way, so a search can miss a lower form. The two that fell were among the five traps beside F or Cl, so the level (+1/−1) may well be too high, there by 0.15 eV. In cells four times as large, relaxed again in r²SCAN at the lower cutoff and with no new search, 55 formation energies moved by 0.13 eV, and 39 levels by 0.12 (root mean squares; both about 9% of that gap). Those of charged added O, of two holes and of two trapped electrons moved by up to 0.5. At the same structures, 16 r²SCAN levels differed in VASP by 0.04 eV, and 47 formation energies by 0.08 (root mean squares; 3 and 6% of that gap). From each method's conduction edge, 27 two-electron levels of added O, and of N, F or Cl in an O's place, lay on average 0.60 eV higher in r²SCAN than in the RPA with G₀W₀'s edge, and 0.42 higher in HSE06 (20 and 14% of G₀W₀'s gap). DD-PBE0's and HISS's differed from the RPA's by 2 and 4% of it (root mean squares).", "lab_check": "No energy or level of this defect in an amorphous film was compared with a measurement, so those and their trends with composition are unchecked. In crystals, the enthalpies of making ZnF₂ and GaF₃ from their metals' oxides and F₂, with O₂ given off, were compared with measured ones, at 298 K and with r²SCAN's harmonic modes. HSE06's were 2.5% off (0.05 eV for each F; a root mean square), within our bar of 0.2 eV, r²SCAN's and DD-PBE0's 3%, and HISS's 6%. In crystalline In₂O₃ and ZnO, r²SCAN's search found no form that traps further electrons. That agrees with measured films of In₂O₃ and (Mg,Zn)O, in which F is a shallow donor, though most of their F gives no carrier. HSE06's gap of amorphous InGaZnO₄ is 21% under measured ones, and DD-PBE0's and HISS's are 8 to 9% over.", "cell": {"atoms": "In12 Ga36 Zn24 O96", "side_Å": 12.82, "film's_density_g/cm³": 5.48}, "site": "cell 1, site 145 (Ga2Zn), an O that was chosen at random, apart from its cell's others", "that_O_in_the_perfect_film": {"its_metals_(and_how_many_O_each_has)": "Ga at 1.82 Å (4 O), Ga at 1.88 Å (4 O), Zn at 1.94 Å (4 O)", "Bader_charge_e": -1.31, "electron's_potential_energy_over_the_mean_at_O_eV": -0.2, "atoms_within_3.5_Å_of_it_xyz": "O 0.00 0.00 0.00; Ga 1.64 -0.39 0.68; Ga -1.20 0.41 1.38; Zn -1.09 -0.95 -1.30; O -2.32 1.20 0.13; O 1.28 -0.19 2.47; O -1.62 -1.29 2.01; O 2.84 0.77 0.00; O 2.34 -2.05 0.34; Ga -1.54 2.72 -0.63; O -0.54 -2.95 -1.26; O 0.16 3.00 -1.28; O -1.19 -0.33 -3.11; O -1.15 1.54 2.79; In 2.09 2.67 -0.34; O -2.82 -1.82 -0.65"}, "cell's_gap_eV": {"r²SCAN": 1.62, "HSE06": 2.77, "DD-PBE0": 3.9, "HISS": 3.68, "HSE06, relaxed": 2.83}, "calculated_static_permittivity_in_the_correction": 11.3, "charges": [{"charge": "+1", "starting_structures": "26, of which 1 went to another place or bonding", "it_is": "a fluoride ion", "its_anions": [{"atom": "F", "its_metals_(and_how_many_O_each_has)": "Ga at 1.82 Å (3 O), Zn at 2.03 Å (4 O)", "Bader_charge_e": -0.77}], "from_the_chosen_site_Å": 1.41, "film's_change": {"furthest_move": "O by 0.96 Å", "move_over_0.5_Å": "3 O", "bonds_broken": "1 In–O, 1 Ga–O and 1 Zn–O", "bonds_made": "1 In–O, 2 Ga–O and 1 Zn–O"}, "atoms_within_3.5_Å_xyz": "F 0.00 0.00 0.00; Ga 0.96 -0.07 1.54; Zn -2.00 -0.34 -0.13; O -2.15 1.25 1.15; O 2.15 1.22 1.20; O -1.25 -2.50 -0.09; O -1.95 0.07 -2.02; O 1.79 -1.67 1.63; O 0.77 -2.04 -2.13; O 0.02 0.22 3.07; Zn -0.46 -0.85 -3.02; O 3.02 -0.60 -0.80; Ga 0.16 -3.28 -0.88; O -0.45 3.43 -0.21; Ga -1.80 0.82 2.87", "its_own_atoms'_wavenumbers_cm⁻¹": [530, 268, 176], "formation_energy_eV": {"r²SCAN": -0.54, "HSE06": -0.3, "DD-PBE0": 0.16, "HISS": 0.08, "HSE06, relaxed": -0.27}, "of_which_the_images'_correction_in_r²SCAN_eV": 0.11, "to_add_for_a_free_energy_eV": {"against": "1 bar of F₂ and 0.2 bar of O₂", "100 °C": -0.07}}, {"charge": "−1", "starting_structures": "45, of which 28 shared their charge with a band, or had no bond to hold it", "it_is": "a fluoride ion, with two electrons trapped near it", "its_anions": [{"atom": "F", "its_metals_(and_how_many_O_each_has)": "Ga at 1.94 Å (5 O), Zn at 2.37 Å (4 O), Zn at 2.41 Å (4 O)", "Bader_charge_e": -0.81}], "trapped_electrons": {"of_the_highest_filled_level": "Ga with 3 O has 28% (and gains 0.83 e), Zn with 4 O has 18% (and gains 0.30 e)", "closest_of_those_metals": "Ga–Zn at 2.48 Å, against 3.42 in the perfect film"}, "from_the_chosen_site_Å": 3.79, "film's_change": {"furthest_move": "O by 0.84 Å", "move_over_0.5_Å": "3 O and 1 Ga", "bonds_broken": "1 Ga–O and 1 Zn–O", "bonds_made": "1 In–O, 2 Ga–O and 1 Zn–O"}, "atoms_within_3.5_Å_xyz": "F 0.00 0.00 0.00; Ga 1.67 0.40 0.89; Zn -0.26 2.30 -0.52; Zn -1.64 -1.51 -0.92; O 0.99 2.23 0.90; O -0.43 -0.85 -2.43; Zn 1.45 0.03 -2.26; O 1.85 -1.56 1.21; O 2.62 0.72 -0.82; O -0.54 -2.90 -0.10; Ga 1.29 -2.66 -0.17; O 0.66 0.27 2.89; O -2.10 1.90 -1.07; Zn -1.41 0.84 -2.58; O 0.29 1.90 -2.39; O -3.19 -0.75 0.11; O 2.11 -1.92 -1.62; Ga -0.75 -0.98 3.21", "its_own_atoms'_wavenumbers_cm⁻¹": [380, 235, 195], "trapped_electrons'_Kohn–Sham_level_from_the_conduction_edge_eV": {"r²SCAN": -0.4, "HSE06": -1.03, "DD-PBE0": -2.02, "HISS": -1.57, "HSE06, relaxed": -1.1}, "formation_energy_eV": {"r²SCAN": 0.31, "HSE06": 0.24, "DD-PBE0": -0.16, "HISS": 0.2, "HSE06, relaxed": 0.2}, "of_which_the_images'_correction_in_r²SCAN_eV": 0.14, "to_add_for_a_free_energy_eV": {"against": "1 bar of F₂ and 0.2 bar of O₂", "100 °C": -0.08}}], "between_the_charges'_forms_in_r²SCAN_Å": {"+1 and −1": 2.6}, "levels_from_the_conduction_edge_eV": {"(+1/−1)": {"r²SCAN": 0.42, "HSE06": 0.27, "DD-PBE0": -0.16, "HISS": 0.06, "HSE06, relaxed": 0.23}}, "stablest_of_these_charges_at_the_conduction_edge,_before_any_hop": {"r²SCAN": "+1", "HSE06": "+1", "DD-PBE0": "−1", "HISS": "+1", "HSE06, relaxed": "+1"}, "those_methods_agree_on_it": false, "formation_energy_of_this_site's_bare_vacancy,_before_any_settling_elsewhere,_by_charge_eV": {"+2": {"r²SCAN": 4.46, "HSE06": 4.87, "DD-PBE0": 5.94, "HISS": 6.16, "HSE06, relaxed": 4.95}, "0": {"r²SCAN": 3.6, "HSE06": 3.48, "DD-PBE0": 3.57, "HISS": 3.84, "HSE06, relaxed": 3.49}}, "energy_of_filling_it_from_½F₂,_with_electrons_at_the_conduction_edge_eV": {"from charge 0 to +1": {"r²SCAN": -4.14, "HSE06": -3.78, "DD-PBE0": -3.41, "HISS": -3.76, "HSE06, relaxed": -3.76}, "from charge +2 to +1": {"r²SCAN": -5.0, "HSE06": -5.17, "DD-PBE0": -5.77, "HISS": -6.08, "HSE06, relaxed": -5.22}}, "if_it_parts_into_that_vacancy_and_a_distant_ion": {"added_ions_compared_in_this_cell": 2, "formation_energy_of_the_lowest_at_−1_eV": {"r²SCAN": -3.6, "HSE06": -3.57, "DD-PBE0": -4.1, "HISS": -4.14, "HSE06, relaxed": -3.6}, "its_sum_with_the_neutral_vacancy's_eV": {"r²SCAN": 0.0, "HSE06": -0.09, "DD-PBE0": -0.53, "HISS": -0.3, "HSE06, relaxed": -0.11}, "that_sum_over_the_searched_form_at_−1_eV": {"r²SCAN": -0.31, "HSE06": -0.33, "DD-PBE0": -0.37, "HISS": -0.49, "HSE06, relaxed": -0.31}, "level_(+1/−1)_with_that_sum,_from_the_conduction_edge_eV": {"r²SCAN": 0.27, "HSE06": 0.1, "DD-PBE0": -0.35, "HISS": -0.19, "HSE06, relaxed": 0.08}}, "notes": ["At charge −1, in r²SCAN, the highest filled level lies within 0.55 eV of the conduction edge, so in a larger cell the band may take its electrons.", "At charge −1 the ion lies 3.8 Å from its site, so that form may be better seen as an added ion near a neutral vacancy.", "In r²SCAN, HSE06, HISS and relaxed HSE06 it's a shallow donor here, unless the ion can leave its site behind, and this form at −1 is at most metastable."], "note_on_the_runs": "A run of rough relaxations has up to four, with the time of all and the steps of the longest.", "run_times": ["rough r²SCAN relaxations of a search, in our DFT code, 30 runs (168 atoms): 108 to 3,280 s each on 4 vCPUs (AMD EPYC, Intel Xeon).", "relaxations with a learned potential, and not DFT (168 atoms): 6 s on one shared H100.", "r²SCAN relaxation and single point, in our DFT code, 2 runs (168 atoms): 367 to 583 s each on 8 vCPUs (Intel Xeon).", "single points in HSE06, DD-PBE0, HISS, with the search for lower states, in our DFT code, 2 runs (168 atoms): 45 to 76 s each on one H100.", "HSE06 relaxation and single point, in our DFT code, 2 runs (168 atoms): 27 to 34 s each on one H100.", "r²SCAN force constants by finite differences, in our DFT code, 2 runs (168 atoms): 246 to 248 s each on 8 vCPUs (Intel Xeon).", "the molecule F₂ in each method, with its modes, in our DFT code (2 atoms): 341 s on 8 vCPUs (Intel Xeon).", "the molecule O₂ in each method, in our DFT code (2 atoms): 68 s on one H200.", "r²SCAN force constants by finite differences, in our DFT code (168 atoms): 12 s on one H200.", "rough r²SCAN relaxations of a search, in our DFT code (168 atoms): 8 s on one H200.", "r²SCAN relaxation and single point, in our DFT code (168 atoms): 15 s on one H200.", "single points in HSE06, DD-PBE0, HISS, with the search for lower states, in our DFT code (168 atoms): 44 s on one H200.", "HSE06 relaxation and single point, in our DFT code (168 atoms): 25 s on one H200.", "single points in r²SCAN, HSE06, DD-PBE0, HISS, with the search for lower states, in our DFT code (168 atoms): 123 s on one H200.", "single points in HSE06, with the search for lower states, in our DFT code (168 atoms): 35 s on one H200."]}